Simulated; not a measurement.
{"formula": "Fr3Mn2Br8", "space_group": "R-3m", "property": "magnetic ground state among collinear orders", "method": {"name": "r²SCAN+U+rVV10 (U = 1.7 eV on Mn)", "program": "dft", "known_error": "On oxides and halides with a U in our tests, it told rightly whether a magnet has a net moment or is an antiferromagnet in 158 of 184, missed measured ordered moments by 0.3 μB on average, and gave an order to 10 of 11 that really have none."}, "notes": ["The moments are spins alone, and a site's is that within a sphere whose radius is about 0.4 of its atom's shortest bond.", "A label such as Br2 counts that element's sites, in the structure's order.", "The values with spin–orbit coupling rest on a further run, with no atom moved and the spins started along c. All the others leave it out.", "The polarisation is averaged over about 0.1 eV.", "Nearly all the compounds of Fr from which the hull is built are copies of like elements' compounds, so a missing competing phase is likelier than usual."], "caution": "Some of these results are doubtful; see the notes after them.", "structure": {"cell": {"a": 7.51, "c": 30.546}, "sites": [["Fr", "3a", 0, 0, 0], ["Fr", "6c", 0, 0, 0.207], ["Mn", "6c", 0, 0, 0.4049], ["Br", "6c", 0, 0, 0.3246], ["Br", "18h", 0.1601, 0.8399, 0.1036]], "relaxed_in": "r²SCAN+U+rVV10 (U = 1.7 eV on Mn)", "starting_structure": "a guess, made by putting other elements into another crystal's structure, with its cell estimated from like compounds, by learned potentials and a fit to DFT's volumes"}, "values": {"magnetic_order": "ferromagnetic", "kind_of_order_is_decided_in_this_method": false, "net_moment_μB_per_formula_unit": 9.0, "magnetisation_T": 0.21, "site_moments_μB": {"Mn": 4.24, "Br2": -0.04}, "spin_polarisation_at_fermi_level_percent": 100, "whole_band_gap_of_the_insulating_spin_eV": 4.83, "with_spin_orbit": {"sizes_of_spin_moments_μB": {"Mn": 4.24}, "net_spin_moment_μB_per_formula_unit": 9.01}, "without_it_on_the_same_k_points": {"sizes_of_spin_moments_μB": {"Mn": 4.24}, "net_spin_moment_μB_per_formula_unit": 9.0}, "list_of_orders": [{"order": "parallel spins", "energy_meV_per_magnetic_atom": 0}, {"order": "spins opposed in all of the Mn–Mn pairs at 5.81 Å and none at 6.16 Å", "energy_meV_per_magnetic_atom": 0.4}, {"order": "spins opposed in none of the Mn–Mn pairs at 5.81 Å and all at 6.16 Å", "energy_meV_per_magnetic_atom": 0.4}, {"order": "spins opposed in all of the Mn–Mn pairs at 5.81 Å and all at 6.16 Å", "energy_meV_per_magnetic_atom": 0.6}]}, "ground_state": {"method": "r²SCAN+U+rVV10", "program": "dft", "energy_above_hull_meV_per_atom": 82}, "notes_on_the_results": {"notes": ["By their coarse meshes of k-points, the list's energies can be several meV off.", "The magnetic order is undecided, since the lowest states are too close to rank with confidence. One of them has opposed spins and no net moment, and the values are for another.", "This is the lowest state found from 11 collinear starts. The list's distances and energies, per Mn, are from rougher runs with fewer k-points, on the structure relaxed from parallel spins. With the full k-points, and relaxed only where that promised a gain, the best other state lies 0.3 meV per Mn higher. The list leaves out further states, from +21 up.", "The Mn ions lie on a symmetry axis and, by a rough count from the net moment, may have their d level partly filled. Uniform strains that split it led to no clearly lower state, but no run started from a Jahn–Teller distortion that alternates from ion to ion. So r²SCAN+U+rVV10 could have missed a gap that needs such a distortion, or an order of the orbitals or charges.", "The electrons with a U may settle in several states, and this is the lowest that a search found in this cell.", "It is a half-metal, with its gap in the minority spin.", "The crystal comes out as a metal with its U, which suits insulators: a U favours moments, and an order of charges or orbitals that would open a gap can be missed."]}}